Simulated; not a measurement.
{"formula": "C5H5NOS", "space_group": "Pna2_1", "property": "effective masses", "method": {"name": "r²SCAN+rVV10 without spin–orbit coupling or phonons, as the bare bands' conductivity masses, averaged over each edge's carriers at 300 K", "program": "The DFT code and BoltzTraP2 26.3.1"}, "notes": ["A carrier's mass is the harmonic mean over directions.", "The distance to the next band is the least at one k-point, among the states within 0.1 eV of the edge.", "A density-of-states mass gives the effective density of states at 300 K, and can lie under the conductivity mass where a band isn't parabolic.", "Coordinates of k are in the reciprocal axes of the conventional cell.", "The remaining notes are on the crystal's structure and ground state.", "In a crystal of molecules, the gap in r²SCAN+rVV10 was typically 35 to 45% narrower than by G₀W₀ in our tests."], "caution": "The crystal's structure or ground state is in some doubt; see the notes after the results.", "structure": {"cell": {"a": 22.378, "b": 3.713, "c": 6.397}, "sites": [["C", "4a", 0.0507, 0.2351, 0], ["C", "4a", 0.0987, 0.5122, 0.4336], ["C", "4a", 0.1119, 0.2367, 0.0692], ["C", "4a", 0.1342, 0.3554, 0.2598], ["C", "4a", 0.2178, 0.164, 0.1155], ["H", "4a", 0.019, 0.3725, 0.1051], ["H", "4a", 0.0608, 0.6689, 0.3765], ["H", "4a", 0.0811, 0.2998, 0.5353], ["H", "4a", 0.1271, 0.6852, 0.5288], ["H", "4a", 0.2353, 0.6017, 0.5958], ["O", "4a", 0.0336, 0.0919, 0.8379], ["N", "4a", 0.1943, 0.309, 0.2831], ["S", "4a", 0.1693, 0.0687, 0.9173]], "relaxed_in": "r²SCAN+rVV10", "starting_structure": "a measured one from the Crystallography Open Database"}, "values": {"electron_mass_mₑ": 8.6, "electron_masses_by_direction_mₑ": {"along c": 6.0, "along b": 7.4, "along a": 22}, "electron_density_of_states_mass_mₑ": 8.1, "effective_density_of_conduction_states_at_300_K_per_cm3": 5.8e+20, "conduction_bottom_at": "near k = (0.5, 0.5, 0.04)", "distance_to_the_next_conduction_band_eV": 0.0, "hole_mass_mₑ": 7.4, "hole_masses_by_direction_mₑ": {"along c": 4.8, "along a": 8.5, "along b": 12}, "hole_density_of_states_mass_mₑ": 6.0, "effective_density_of_valence_states_at_300_K_per_cm3": 3.7e+20, "valence_top_at": "Γ", "distance_to_the_next_valence_band_eV": 0.0}, "ground_state": {"method": "r²SCAN+rVV10", "program": "dft", "energy_above_hull_meV_per_atom": 255, "magnetic_order": "none"}, "notes_on_the_results": {"notes": ["The remaining notes are on the crystal's structure and ground state.", "Its volume ends 10% smaller than in the measured structure from which it began. The calculation leaves out thermal and zero-point expansion.", "Learned potentials relaxed some other structures of this formula and put them higher, and DFT didn't calculate them, so one may still be lower."], "on_the_method": {"known_error": "We have no test on crystals of molecules or on bands as narrow as its electrons' and holes', whose masses depend strongly on the functional, and whose real carriers often hop as small polarons."}}, "run_times": {"this_property": ["r²SCAN+rVV10 single point with band energies, 6 runs (52 atoms, 18 k-points): from 10 s (bands at 1 k-point) to 84 s (bands at 320 k-points) on 16 vCPUs, summing to 4.5 min.", "BoltzTraP2, band interpolation and Boltzmann transport (52 atoms, 12 bands, 282 irreducible k-points): 6 s on 4 vCPUs (AMD EPYC).", "Together these used 73 vCPU-minutes."]}}